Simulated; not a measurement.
{"formula": "Ba4SrGa5Sn", "space_group": "P-6m2", "property": "surface energy and work function", "of": {"face": "(0 0 0 1)", "terminations": ["BaGa, with 3 Ga at 1.86 Å beneath it as cut", "Ba, with SrSn at 2.21 Å beneath it as cut"]}, "method": {"name": "r²SCAN on a slab", "program": "dft", "known_error": "In our r²SCAN tests, work functions were 0.2 eV too low on average and up to 0.7 (37 faces of 16 crystals), and five elements' mean surface energies within 21% of measurement; compounds' are untested."}, "notes": ["The surface stress is rough: in our test on one face of a metal, it went from 0.8 to 1.9 N/m with the mesh and the thickness.", "The cut breaks 19.5 Ba–Ga (3.58 to 3.69 Å), 9.8 Ba–Ba (3.70 Å), 3.3 Ba–Sn (3.59 Å) and 3.3 Sr–Ga (3.55 Å) bonds per nm², for the two new faces together.", "The slab's two sides differ, so its energy and stress are their means, and any pair of numbers is in the order of the terminations.", "The slab is bare and stoichiometric. A learned potential (PET-OMat) chose its cut and starting positions, from which r²SCAN relaxed it, with its middle held. A reconstruction may have been missed, and no other thickness was tried.", "The values leave out spin–orbit coupling."], "structure": {"cell": {"a": 5.958, "c": 10.861}, "sites": [["Ba", "2g", 0, 0, 0.3302], ["Ba", "2h", "1/3", "2/3", 0.204], ["Sr", "1e", "2/3", "1/3", 0], ["Ga", "2i", "2/3", "1/3", 0.3269], ["Ga", "3k", 0.485, 0.515, 0.5], ["Sn", "1a", 0, 0, 0]], "relaxed_in": "r²SCAN", "starting_structure": "a calculated one from the Open Quantum Materials Database", "slab": {"atoms": 11, "thickness_A": 10.9, "surface_cell": {"a": 5.96, "b": 5.96, "gamma": 120.0}}}, "values": {"mean_surface_energy_J_per_m2": 0.6, "work_function_eV": [2.26, 1.84], "mean_tensile_surface_stress_averaged_over_directions_N_per_m": 0.7, "outer_atoms_move_out_from_slab_middle_A": [{"Ga": -0.26, "Ba": 0.15}, {"Ba": -0.1}]}, "ground_state": {"method": "r²SCAN", "program": "dft", "energy_above_hull_meV_per_atom": 12, "magnetic_order": "none"}, "notes_on_the_results": {"notes": ["Another cut of this face gives 0.55 J/m², as the mean of its two sides."]}, "run_times": {"this_property": ["The learned potential PET-OMat, first guess at the structure, which DFT may not use (11 atoms): 7 s on 4 vCPUs (AMD EPYC).", "The learned potential PET-OMat, screening and relaxations of candidate slabs, 3 runs (at most 112 atoms): from 61 s (1 face) to 3.9 min (12 faces) on 16 vCPUs, summing to 6.6 min.", "r²SCAN relaxation in a fixed cell, 6 runs (cell with vacuum): from 18 s (11 atoms, 49 k-points, 4 steps) to 3.2 min (33 atoms, 21 k-points, 6 steps) on 16 vCPUs, summing to 7.3 min.", "r²SCAN single point, 2 runs (11 atoms): 54 s (100 k-points, cell with vacuum) and 70 s (600 k-points) on 4 vCPUs (Intel Xeon).", "r²SCAN single point, 8 runs: from 56 s (22 atoms, 50 k-points, cell with vacuum) to 3.2 min (33 atoms, 50 k-points, cell with vacuum) on 16 vCPUs, summing to 14 min.", "Together these used 7.6 vCPU-hours.", "These runs were for 6 cuts of its faces together."]}}